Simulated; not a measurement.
{"formula": "Au2SnBi", "space_group": "Pm", "property": "plasma frequency and Fermi velocity", "method": {"name": "r²SCAN", "program": "The DFT code and BoltzTraP2 26.3.1", "known_error": "In our tests on 28 metals, its plasma frequencies missed the measured ones by 13% in the median and were mostly too high, most of all in the magnets Fe and FeSn, at 1.7 and 2.6 times the measured."}, "notes": ["BoltzTraP2 interpolated the bands from 1645 irreducible k-points. The sums over the Fermi surface are at 300 K, without spin–orbit coupling. The plasma frequency is Drude's, unscreened. All electrons are taken to have one mean free path λ, which isn't calculated. Correlations that make electrons heavier are left out."], "values": {"plasma_frequency_eV": 7.75, "rms_fermi_velocity_1e5_m_per_s": 11.2, "resistivity_times_mean_free_path_1e-16_ohm_m2": 9.61, "lowest_plasma_frequency_eV": 6.98, "highest_plasma_frequency_eV": 8.15, "resistivity_times_mean_free_path_along_best_axis_1e-16_ohm_m2": 8.75, "resistivity_times_mean_free_path_along_worst_axis_1e-16_ohm_m2": 11.6}, "structure": {"cell": {"a": 4.227, "b": 4.009, "c": 5.742, "beta": 105.98}, "sites": [["Au", "1a", 0, 0, 0], ["Au", "1b", 0.3028, 0.5, 0.3813], ["Sn", "1a", 0.8305, 0, 0.4778], ["Bi", "1b", 0.4702, 0.5, 0.9013]], "relaxed_in": "r²SCAN", "starting_structure": "a calculated one, made by putting other elements into a structure from the Materials Project or the Crystallography Open Database and relaxing it with the learned potential PET-OMat"}, "ground_state": {"method": "r²SCAN", "program": "dft", "energy_above_hull_meV_per_atom": 44, "magnetic_order": "none"}, "notes_on_the_results": {"notes": ["The plasma frequency is 8.15 eV at 18° from a, 8.06 along b and 6.98 at 18° from the normal to the ab plane, with a root mean square of 7.75. On their own k-mesh, these sums have 0.43 states per eV and atom at the Fermi level.", "The resistivity times λ is 8.75 × 10⁻¹⁶ Ω m² along b, 8.94 at 18° from a and 11.6 at 18° from the normal to the ab plane, with a harmonic mean of 9.61.", "The remaining notes are on the crystal's structure and ground state.", "The crystal's relaxation began in space group Cm with 8 atoms in the primitive cell, and ended within 0.03 Å of the higher symmetry of space group Pm.", "Another structure of this formula, one from Alexandria in space group Pmmn, lies 44 meV per atom below the crystal."]}, "run_times": {"this_property": ["r²SCAN single point with band energies, 3 runs (4 atoms, 490 k-points): from 22 s (bands at 224 k-points) to 38 s (bands at 320 k-points) on 4 vCPUs (AMD EPYC), summing to 92 s.", "r²SCAN single point with band energies, 2 runs (4 atoms, 490 k-points): 14 s (bands at 585 k-points) and 20 s (bands at 1,645 k-points) on 16 vCPUs (AMD EPYC).", "BoltzTraP2, band interpolation and Boltzmann transport, 3 runs (4 atoms, 4 bands): from 9 s (224 irreducible k-points) to 23 s (1,645 irreducible k-points) on 4 vCPUs (AMD EPYC), summing to 42 s.", "Together these used 18 vCPU-minutes."]}}